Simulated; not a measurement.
{"material": "amorphous Si₂₅Ge₂₂Te₅₃", "nominal_atomic_percent": {"Ge": 22.0, "Si": 25.0, "Te": 53.0}, "how_its_cells_were_made": "A learned potential (a NEP) cooled 6 melts of about 100 atoms (starting temperature 1200 K) at 0.7 K/ps, under 0.3 GPa, and another, PET-MAD, annealed them. VASP, in r²SCAN+rVV10 without spin, then relaxed each glass's atoms and volume at 0 K. The melts were cooled under a load, which was chosen to bring six trial glasses near their measured densities. So fast a quench leaves more disorder than a real glass has, and the composition may really crystallise or unmix.", "cell": "Number 3 of 6. One cell's values scatter about the glass's.", "atoms_in_the_cell": {"Ge": 22, "Si": 25, "Te": 53}, "structure": {"method": "A learned potential's quench, last relaxed in r²SCAN+rVV10 by our DFT code.", "cubic_cell_side_angstrom": 14.654, "positions_angstrom": {"Ge": [[3.11, 5.55, 5.56], [11.41, 5.99, 11.73], [7.97, 7.59, 0.94], [5.8, 11.01, 3.16], [5.78, 2.84, 5.27], [3.36, 11.46, 4.05], [2.61, 3.94, 13.74], [0.68, 8.35, 5.6], [11.55, 6.94, 3.13], [3.03, 9.88, 8.1], [1.19, 0.63, 3.02], [11.76, 4.44, 0.58], [8.34, 0.84, 7.47], [8.85, 1.12, 9.98], [11.58, 1.67, 4.31], [9.45, 2.94, 4.15], [2.13, 1.26, 8.99], [8.52, 10.72, 6.86], [0.55, 9.62, 7.91], [12.47, 13.78, 1.6], [2.09, 0.58, 5.54], [3.86, 1.46, 7.22]], "Si": [[13.86, 11.04, 9.58], [0.71, 12.21, 0.5], [13.03, 2.24, 8.05], [1.79, 8.43, 11.29], [0.48, 6.51, 1.17], [1.25, 9.94, 0.23], [3.61, 7.04, 11.87], [3.88, 4.3, 2.23], [0.2, 8.99, 12.95], [10.12, 13.14, 1.56], [10.27, 8.06, 6.45], [0.84, 8.6, 2.14], [2.67, 5.73, 0.73], [10.74, 2.39, 10.78], [0.59, 14.13, 8.7], [8.28, 13.08, 12.82], [5.52, 0.47, 10.77], [8.13, 11.24, 14.33], [13.0, 0.05, 8.99], [5.26, 7.96, 10.36], [8.18, 8.02, 9.05], [4.03, 7.2, 14.17], [13.99, 6.96, 13.8], [9.04, 13.72, 3.58], [2.03, 0.92, 0.72]], "Te": [[7.68, 7.99, 6.53], [6.53, 12.56, 1.18], [3.74, 14.28, 3.66], [10.01, 3.83, 12.69], [11.29, 3.93, 8.84], [9.28, 13.16, 10.54], [7.83, 1.23, 3.05], [5.88, 14.57, 8.29], [13.6, 2.57, 5.65], [14.0, 5.13, 12.1], [5.77, 13.26, 12.45], [9.58, 4.87, 2.3], [0.54, 2.34, 13.87], [11.04, 13.93, 5.14], [7.38, 9.07, 13.44], [5.93, 4.92, 3.5], [6.61, 8.58, 3.1], [3.45, 10.29, 10.73], [12.05, 12.4, 8.32], [12.83, 9.9, 11.67], [7.32, 12.43, 5.03], [3.43, 4.56, 11.35], [6.15, 5.86, 14.48], [0.54, 7.4, 9.35], [10.69, 8.26, 8.96], [6.85, 9.97, 9.94], [2.25, 3.5, 3.93], [11.48, 7.17, 14.34], [10.64, 10.2, 5.23], [14.62, 12.77, 2.91], [13.37, 13.14, 13.91], [4.46, 11.4, 6.55], [0.49, 3.27, 9.03], [11.49, 6.07, 5.69], [2.79, 8.29, 3.78], [13.61, 9.18, 3.75], [8.18, 3.53, 6.46], [3.83, 9.73, 0.02], [0.51, 5.87, 6.3], [7.04, 2.3, 11.46], [4.28, 7.54, 8.04], [2.82, 13.33, 14.49], [13.62, 5.17, 2.69], [0.79, 12.64, 10.7], [0.84, 12.97, 6.5], [7.2, 6.13, 10.32], [12.69, 1.7, 1.92], [10.26, 10.73, 0.92], [9.51, 0.09, 14.32], [12.63, 0.83, 11.35], [4.51, 4.01, 7.52], [4.27, 2.29, 0.52], [3.11, 0.85, 11.37]]}}, "density": {"method": "The volume that VASP's r²SCAN+rVV10 gave after the learned potential's quench.", "known_error": "It was about 4% under the measured density in 32 chalcogenide glasses and films.", "g_per_cm3": 4.78}, "thermal_conductivity": {"method": "Calculated by the harmonic theory of Allen and Feldman, in r²SCAN+rVV10 without spin, by our plane-wave PAW DFT code. That relaxed the cell's atoms again at its volume, to 0.003 eV/Å, and found its force constants by perturbation theory, at 300 eV and Γ. They were interpolated to 4×4×4 wavevectors. The long-ranged forces of the Born charges are left out in this cell, where the filled and empty levels at that k-point, which may be a defect's, lie within 0.5 eV, and the levels there are smeared by 0.05 eV. A mode's diffusivity sums its couplings to the others by the heat flux, and we gave that sum's delta function a Gaussian's standard deviation of 0.38 meV, which is four spacings of the lower half of the modes. The modes have Bose–Einstein statistics, and the structure is frozen at every temperature. Anharmonicity, the long free paths of sound waves, any electrons' heat and a film's interfaces are left out.", "known_error": "It usually reads low, and it failed its check on changes. For about 35 chalcogenide glasses and films at room temperature, it gave a median of about 0.75 of the measured value, and 0.6 to 1.15 for eight in ten. Most bulk selenides read about 0.7, as did Ge₂Sb₂Te₅, the best-measured film, while one laboratory's films and two Te-rich glasses mostly read high. It followed the changes among bulk Ge–Ga–Se glasses, but among like tellurides it did worse than assuming none. Other temperatures are unchecked, and many such glasses soften or crystallise below 600 K.", "at_300_k_w_per_m_k": 0.139, "along_x_y_and_z_at_300_k_w_per_m_k": [0.129, 0.131, 0.156], "by_temperature_w_per_m_k": {"100 K": 0.129, "150 K": 0.135, "200 K": 0.137, "250 K": 0.138, "300 K": 0.139, "400 K": 0.139, "500 K": 0.14, "600 K": 0.14}}, "run_times": ["r²SCAN+rVV10 relaxation, perturbation theory and Allen–Feldman sums in our DFT code (100 atoms): 789 s on 16 vCPUs (AMD EPYC)."]}